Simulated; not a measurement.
{"formula": "La5Ag2Bi", "space_group": "I4/mcm", "property": "orbital make-up of the electronic states", "method": {"name": "r²SCAN, with Löwdin's projections of the states", "program": "our DFT code", "known_error": "In our tests on 61 crystals, our DFT code and VASP agreed within 0.05 eV on a centre and 1 point on a share nine times in ten, but another choice of orbitals often changes a share by 10 to 60% of itself, and typically moves a centre by 0.1 eV, or by 0.3 for an early metal's d and 0.7 for a metal's p."}, "notes": ["Our DFT code projects the states on free atoms' orbitals, made orthogonal by Löwdin's method, and our own script averages over energy, so counts and shares are approximate.", "A shell's centre is the mean energy of the middle 80% of its filled states, over all its element's atoms, and its marks are the means around their 10% and 90% points. Its count includes its share of the bonds, so a formally empty shell has one too.", "Energies are from the Fermi level, and states are counted down to −12 eV, or −17 for La 5d, Bi 6s and Bi 6p. A shell may have gaps between its marks, so its centre is a mean and needn't be a level. Weight in a distant band can pull a mark far out, and the centre too.", "Densities of states are of both spins, and are converged to about 5%, except beside narrow peaks and in dips. Those at the Fermi level are averaged over about 0.1 eV, so beside a steep edge they take in its tail.", "The rest of the states lies in shells that aren't named, such as most elements' outer s, or in no orbital, as between the atoms. Most metals' empty p shells aren't projected on, so their neighbours' counts and shares take in part of that weight.", "The d shell of La is wide enough to take in part of the neighbours' states, so its weight in the filled states and at the Fermi level can be too high.", "The f shell of La is empty in the free atom, so its count is mixed in from other states, and its weight in the filled states and at the Fermi level depends much on the projection.", "These states are calculated without spin–orbit coupling, which would split Bi 6p."], "caution": "The crystal's structure or ground state is in some doubt; see the notes after the results.", "values": {"filled_shells": {"La 5d": {"electrons_per_atom": 2.2, "centre_eV": -1.34, "lower_mark_eV": -4.0, "upper_mark_eV": -0.2}, "La 4f": {"electrons_per_atom": 0.1, "centre_eV": -1.23, "lower_mark_eV": -4.4, "upper_mark_eV": -0.1}, "Ag 4d": {"electrons_per_atom": 9.7, "centre_eV": -5.14, "lower_mark_eV": -5.4, "upper_mark_eV": -4.9}, "Bi 6s": {"electrons_per_atom": 1.6, "centre_eV": -10.97, "lower_mark_eV": -11.1, "upper_mark_eV": -10.6}, "Bi 6p": {"electrons_per_atom": 3.6, "centre_eV": -2.6, "lower_mark_eV": -3.3, "upper_mark_eV": -1.6}}, "states_at_the_fermi_level_per_eV_per_atom": 1.0, "mean_states_per_eV_per_atom_in_ranges_from_the_fermi_level": {"−1.5 to 0 eV": 0.83, "−0.3 to 0 eV": 1.16, "0 to 0.3 eV": 1.1, "0 to 1.5 eV": 1.54}, "shares_at_the_fermi_level_percent": {"La 5d": 75, "La 4f": 7, "Ag 4d": 2, "Bi 6p": 2, "the rest": 14}, "states_at_the_fermi_level_per_eV_per_atom_of_its_element": {"La 5d": 1.2, "La 4f": 0.11, "Ag 4d": 0.081, "Bi 6s": 0.031, "Bi 6p": 0.15}}, "structure": {"cell": {"a": 8.647, "c": 13.66}, "sites": [["La", "4c", 0, 0, 0], ["La", "16l", 0.1533, 0.6533, 0.1461], ["Ag", "8h", 0.3647, 0.8647, 0], ["Bi", "4a", 0, 0, 0.25]], "relaxed_in": "r²SCAN", "starting_structure": "a calculated one from the Alexandria database"}, "ground_state": {"method": "r²SCAN", "program": "our DFT code", "energy_above_hull_meV_per_atom": 38, "magnetic_order": "ferromagnetic"}, "notes_on_the_results": {"notes": ["Within 1.5 eV of the Fermi level the density of states, per eV and atom and averaged over about 0.1 eV, is highest (3.65) at the upper end of that range. Within 1.5 eV of the Fermi level it is lowest (0.065) at the lower end of that range.", "The remaining notes are on the crystal's structure and ground state.", "DFT often gives a metal weak moments that the real one lacks, so this one's may not be real."]}, "run_times": {"this_property": ["Our DFT code, r²SCAN single point with density of states (16 atoms, 5×5×5 k-mesh, 10×10×10 k-mesh for the density of states, spin-polarised): 97 s on 16 vCPUs (AMD EPYC)."]}}